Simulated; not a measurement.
{"formula": "Ti5Ga2Si2", "space_group": "Cmce", "property": "optical response and colour of a metal", "method": {"name": "r²SCAN", "program": "dft", "known_error": "In our tests on 21 metals, its reflectance near 633 nm missed the measured one by 4 percentage points in the median, but by 19 to 28 in copper, TiN and AuAl₂, and in an earlier test by 38 in VN."}, "notes": ["The spectrum is that of independent particles, without local fields or spin–orbit coupling. The free electrons' damping isn't calculated, but taken as 0.1 eV. The transitions between bands are smeared by 0.1 eV, and their lifetimes, which would smooth peaks and dips, are left out.", "A reflectance is a flat surface's at normal incidence, and the colour is that of its mirror reflection in daylight. They and ε are means over polarisations. The film is free-standing and has that mean ε, and the sunlight is AM1.5G. The sphere is far smaller than the wavelength, and a value for a range is a mean over photon energy.", "The lowest plasmon is taken as the first energy at which ε₁ rises through zero with an ε₂ under 2, or under 5 if that zero is sharp. The strongest peak of energy loss can lie far higher. Over 8 eV ε₁ often grazes zero, so the plasmon can be many eV wide, and another zero could have counted. Its energy hasn't been tested against measurement."], "values": {"unscreened_plasma_energy_of_free_electrons_eV": 2.39, "least_unscreened_plasma_energy_over_polarisations_eV": 1.45, "polarisation_of_plasmon_and_onset": "along c", "lowest_plasmon_eV": 17.43, "interband_onset_eV": null, "reflectance_percent": {"450 nm": 48, "550 nm": 51, "633 nm": 52, "650 nm": 52}, "permittivity_at_633_nm": {"ε1": 3.7, "ε2": 21}, "interband_ε2": {"0.5 eV": 54, "0.75 eV": 36, "1 eV": 31, "1.25 eV": 25, "1.5 eV": 24, "2 eV": 21, "3 eV": 14, "5 eV": 9.2}, "colour_CIELAB": {"L*": 77, "a*": -1, "b*": 3, "C*": 3}, "sunlight_absorbed_by_an_opaque_piece_percent": 46, "daylight_through_a_10_nm_film_percent": 23, "width_of_hyperbolic_range_eV": 0.0, "absorption_of_a_small_sphere_in_water_um2_per_um3": {"400 to 700 nm": 15, "700 to 1350 nm": 5.2}, "mean_interband_ε2_from_800_to_2500_nm": 33}, "structure": {"cell": {"a": 12.877, "b": 6.701, "c": 6.64}, "sites": [["Ti", "4a", 0, 0, 0], ["Ti", "16g", 0.1298, 0.177, 0.3241], ["Ga", "8d", 0.213, 0, 0], ["Si", "8f", 0, 0.126, 0.6262]], "relaxed_in": "r²SCAN", "starting_structure": "a calculated one from the Alexandria database"}, "ground_state": {"method": "r²SCAN", "program": "dft", "energy_above_hull_meV_per_atom": 68, "magnetic_order": "none"}, "notes_on_the_results": {"notes": ["The free electrons' plasma energy is 2.39 eV (1.4 along a, 2.6 along b and 2.8 along c). The plasmon is given for light polarised along c, where the crystal conducts best. That polarisation's ε₁ first rises through zero at 0.78 eV, but with an ε₂ of 31 that is too damped to count as a plasmon. The lowest zero that is sharp, or has little loss, is the plasmon at 17.43 eV.", "Up to 8 eV, the mean ε₂ of the transitions between bands has a local peak of 11 at 6.1 eV. For light polarised along c, the ε₂ of the transitions between bands is already over 1 at 0.3 eV, the lowest energy that is looked at, so no onset is given. A clear window, in which it stays under 1 just above the plasmon, is looked for only where the plasmon lies under 5 eV.", "At 633 nm, depending on the polarisation, it reflects 49% along a, 53% along b and 53% along c, a contrast of 4 points.", "The absorption of a small sphere of it in water has no strong, clear peak between 0.5 and 5 eV, but rises to 41 μm² per μm³ by 5 eV. The sphere's plasmon needs ε₁ near −3.5 and a small ε₂.", "From 2.50 eV to 3.73 eV, ε₁ is negative for one polarisation and positive for another, and that is the widest of several such stretches. But to count as hyperbolic it has to be larger in size than ε₂ in both, and no such range is 0.05 eV wide. Within that stretch it comes nearest at 2.77 eV, where ε is 2.2 + 14i along a, −2.2 + 14i along b and −0.62 + 14i along c."]}, "run_times": {"this_property": ["r²SCAN single point with independent-particle optics (18 atoms, 200 k-points, 100-point k-mesh for the optics, 232 bands, k·p interpolation between the k-points): 38 s on 16 vCPUs (AMD EPYC)."]}}